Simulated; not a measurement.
{"formula": "Rb4LaNp3S8", "space_group": "R-3m", "property": "band gap", "method": {"name": "HSE06, without phonons or spin–orbit coupling", "program": "dft", "known_error": "We have no test on such magnets, and in our tests on four magnetic dioxides of actinides HSE06 missed the measured gap by 0.3 eV on average."}, "notes": ["Whether the gap is direct is left open, since the calculated cell is nearly 4 copies of a smaller one, whose bands it folds together.", "HSE06 with spin–orbit coupling isn't set up here for magnets.", "Spin–orbit coupling, which is left out, splits a partly filled f shell, and may change this gap markedly.", "The remaining notes are on the crystal's structure and ground state.", "A partly filled 5f shell has several states in r²SCAN, and a calculation can end in one that is up to 0.1 eV per atom above the lowest, with another gap and another ranking of the magnetic orders.", "The ground state's moments on neptunium are the spins alone, without the orbital moments that spin–orbit coupling brings. The real moments on neptunium, and their order, may be quite different, or they may vanish.", "r²SCAN puts the filled 5f levels of neptunium too high and the empty ones too low, so the real gap may be much wider than r²SCAN's.", "The ground state's two gaps alone don't show whether spin–orbit coupling has inverted the bands.", "r²SCAN+rVV10 can choose the wrong magnetic order, or give one to a crystal that really has none."], "caution": "The crystal's structure or ground state is in some doubt; see the notes after the results.", "structure": {"cell": {"a": 8.409, "c": 22.784}, "sites": [["Rb", "3a", 0, 0, 0], ["Rb", "9e", 0.5, 0, 0], ["La", "3b", 0, 0, 0.5], ["Np", "9d", 0.5, 0, 0.5], ["S", "6c", 0, 0, 0.2317], ["S", "18h", 0.1639, 0.8361, 0.1005]], "relaxed_in": "r²SCAN+rVV10", "starting_structure": "a calculated one from the Alexandria database"}, "values": {"band_gap_eV": 1.57, "gap_type": null, "least_direct_gap_eV": null, "band_gap_with_spin_orbit_eV": null}, "ground_state": {"method": "r²SCAN+rVV10", "program": "dft", "energy_above_hull_meV_per_atom": 0, "band_gap_eV": 0.66, "band_gap_with_spin_orbit_eV": 0.42, "magnetic_order": "ferromagnetic", "kind_of_order_is_decided_in_this_method": false}, "notes_on_the_results": {"notes": ["The remaining notes are on the crystal's structure and ground state.", "The magnetic order is undecided, since the lowest states are too close to rank with confidence.", "The gap depends on the order: in r²SCAN+rVV10 and on the same k-points, another state, with opposed spins and no net moment, has a gap that is 0.14 eV wider."]}, "run_times": {"this_property": ["HSE06 single point with band energies, 2 runs (16 atoms, 16 k-points, bands at 2 k-points, spin-polarised): 4.4 to 6.1 min each on 16 vCPUs (Intel Xeon).", "PBEsol+U single point, with its SCF unconverged (16 atoms, 9 k-points, spin-polarised): 6.6 min on 4 vCPUs (Intel Xeon).", "PBEsol+U single point, 2 runs (16 atoms, 9 k-points, spin-polarised): 15 to 71 s each on 4 vCPUs (Intel Xeon).", "PBEsol+U search for the lowest filling of the orbitals (16 atoms, 9 k-points, spin-polarised, light settings): 72 s on 4 vCPUs (Intel Xeon).", "Together these used 3.4 vCPU-hours."]}}